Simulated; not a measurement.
{"formula": "Sr2Pt4Sn3Bi", "space_group": "P-4m2", "property": "Mössbauer parameters", "of": {"nucleus": "119Sn"}, "method": {"name": "r²SCAN", "program": "dft", "known_error": "In our tests its isomer shifts missed 27 measured ones by 0.12 mm/s on average, and its splittings were typically a quarter off, and too large for tin(II)."}, "notes": ["The parameters are for atoms at rest. Velocities are for the γ ray of 23.87 keV. The splitting has the sign of eQVzz, for the excited level's tabulated quadrupole moment Q of −132 mb (Stone, IAEA, INDC(NDS)-0833, 2021). A site's number counts its element's sites in the structure's order.", "The isomer shift is against CaSnO₃ or SnO₂, from the density at the nucleus by a straight line that is fitted to the measured shifts of 27 sites. How well it ranks similar crystals hasn't been tested.", "Spin–orbit coupling is left out, which can move the gradients at and beside Pt, Sn and Bi. In our tests it moved some heavy elements' by next to nothing, and Bi's in Bi₂Se₃ by over half."], "values": {"sites": {"Sn1": {"isomer_shift_mm_per_s": 1.96, "quadrupole_splitting_mm_per_s": 0.98, "Vzz_1e21_V_per_m2": -11.8, "asymmetry": 0, "Vzz_axis": "along c"}, "Sn2": {"isomer_shift_mm_per_s": 1.66, "quadrupole_splitting_mm_per_s": 0.32, "Vzz_1e21_V_per_m2": -3.91, "asymmetry": 0.09, "Vzz_axis": "along c (towards a neighbouring Pt)"}}, "mean_isomer_shift_mm_per_s": 1.76}, "structure": {"cell": {"a": 4.756, "c": 10.554}, "sites": [["Sr", "2g", 0, 0.5, 0.2404], ["Pt", "1a", 0, 0, 0], ["Pt", "1b", 0.5, 0.5, 0], ["Pt", "2g", 0, 0.5, 0.633], ["Sn", "1c", 0.5, 0.5, 0.5], ["Sn", "2g", 0, 0.5, 0.8825], ["Bi", "1d", 0, 0, 0.5]], "relaxed_in": "r²SCAN", "starting_structure": "a calculated one from the Alexandria database"}, "ground_state": {"method": "r²SCAN", "program": "dft", "energy_above_hull_meV_per_atom": 32, "magnetic_order": "none"}, "notes_on_the_results": {"notes": ["By Löwdin's projections, Sn1's valence shell holds 1.47 s and 2.69 p electrons, of which the p orbital along the axis of Vzz holds 1.04 electrons, and the two across it 0.83 each on average; Sn2's valence shell holds 1.38 s and 2.79 p electrons, of which the p orbital along the axis of Vzz holds 0.95 electrons, and the two across it 0.92 each on average. These counts move charge from anions to cations, so they compare only between sites with like neighbours, and to about 0.03 electron. In our tests such counts followed large changes of a gradient, but not always those of about 10%. In a few test crystals an s electron was worth about +3.6 mm/s of shift, and a p electron −0.4."]}, "run_times": {"this_property": ["r²SCAN single point with electric field gradients (10 atoms, 1,620 k-points): 27 s on 16 vCPUs (AMD EPYC).", "r²SCAN single point with electric field gradients (10 atoms, 768 k-points): 50 s on 4 vCPUs (AMD EPYC).", "r²SCAN single point (10 atoms, 384 k-points): 48 s on 4 vCPUs (AMD EPYC).", "Together these used 14 vCPU-minutes."]}}